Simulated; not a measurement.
{"step": "ZnCl* → Zn* + Cl*", "face": "Mo(110)", "about": "Part of a network of reactions for the thermal atomic layer deposition of Mo on itself. The slab was cut from the crystal at rev-vdW-DF2's lattice (a = 3.149 Å), and is 6.7 Å thick, with its lowest 50% of atoms held. In rev-vdW-DF2's tests of this slab with Cl, CO and an adatom, a finer k-mesh than the energies' moved an energy of adsorption by up to 0.03 eV (1.5%), a wider cell (where the site was the same) by 0.02 eV (0.8%), and more held layers by 0.02 eV (0.9%), where the percentages are of those energies' mean size. ", "method": "Plane-wave PAW DFT in our DFT code. rev-vdW-DF2 made the structures and vibrations, from starts that learned potentials proposed, and r²SCAN+rVV10, optB88-vdW and RPBE are single points on those structures. optB88-vdW is close kin to rev-vdW-DF2, so their agreement shows little, and RPBE has no dispersion, so it binds large fragments too weakly. A star marks what is adsorbed. Each fragment is alone in its cell on a clean face, where a film that grows is crowded and rough. Energies are electronic, with no zero-point energy unless they say so. The slab is Mo64, with its lowest 32 atoms held, in a cell of 1.12 nm² by 25 Å, with a dipole correction. Its k-mesh is 2×2 shifted for structures and 3×3 for energies, which are extrapolated from a Gaussian smearing of 0.2 eV. Each energy had a search for lower electronic states. rev-vdW-DF2's also tested for a magnet, and the other methods have spin only where it found one. Wavenumbers are with the slab held still, so by the reduced mass the stretch of a bond to one of its atoms is too low, by up to about half where that atom is much the lighter. Reactants and products are each at their lowest found, and apart, from runs that aren't among those timed here. Atoms count as bonded within 1.22 times the sum of their covalent radii plus 0.1 Å, and hollows of different stacking aren't told apart.", "search": "The learned potential PET-MAD began 18 scans and 40 guesses with the bonds half made, and refined the lowest, which it also tried at 24 other places. Another learned potential climbed from 32 copies of the lowest tops. DFT tried 2 of the lowest paths, and a lower one may exist. Moves between sites and conformers are taken to be faster than the step. One calculator jumped between all these structures, which is the likely cause of any warning on its trajectory's energy.", "known_errors": ["Against 15 barriers of small molecules on Ru, Rh, Ir and NiAl, derived from measurements (three are those of functionals that match molecular beams, one of them RPBE), the mean absolute error was 0.41 eV (46% of the mean size) in rev-vdW-DF2, 0.50 (55%) in r²SCAN+rVV10, 0.35 (39%) in optB88-vdW and 0.16 (18%) in RPBE. On average rev-vdW-DF2 put the 7 from the gas 0.56 eV (77%) too low, the 5 splittings on the surface 0.29 eV (31%) too low and the 3 recombinations 0.28 eV (22%) too high. In rev-vdW-DF2, 29 differences between them of over 0.2 eV (0.87 on average) were 58% off, and 86% had the right sign. So rev-vdW-DF2 missed our pass mark (0.2 eV and 25%, with differences under 50% off and 85% right in sign). RPBE met it. Trends between faces are barely tested. No measured case had a halogen, a precursor or a large ligand, or was on Mo or a silicide.", "In all 26 whole reactions that were checked against tabulated enthalpies (of metal halides, carbonyls and RuO₄), all four methods put the way from the gaseous precursor to the film too far uphill, by a mean 1.6 to 1.9 eV a molecule (47% to 57% of the mean size). Their spread doesn't show this error, and how it's shared among the steps is unknown.", "A random 162 steps were searched again on PET-MAD alone, about three times as hard and from another seed. In rev-vdW-DF2 its top was over 0.1 eV lower (about 14% of a typical barrier) in 24, and that much higher in 11. Only 10 of the lower ones were converged saddles that lead to the products, and those were at most 0.5 eV lower.", "As a test of the program alone, VASP made r²SCAN+rVV10 single points on the same structures for 1099 steps of smaller fragments without spin. Its barriers differed from our DFT code's by a mean 0.004 eV (0.6% of their mean size), and by at most 0.03."], "outcome": "The top is a saddle that was converged on DFT's forces, with a negative curvature along its mode. DFT relaxations from its two sides gave the structures before and after it. Those could stop at 0.05 eV/Å, so either may be a shelf and no true minimum.", "top_above_the_reactants_eV": {"rev-vdW-DF2": 0.07, "r²SCAN+rVV10": 0.13, "optB88-vdW": 0.06, "RPBE": 0.05, "range": "0.08 eV, of values near zero (0.07 eV without RPBE)"}, "reaction_energy_eV": {"rev-vdW-DF2": -0.64, "r²SCAN+rVV10": -0.64, "optB88-vdW": -0.59, "RPBE": -0.52, "range": "0.12 eV, 20% of their mean size (0.05 eV without RPBE)", "signs": "agree"}, "rates": {"about": "By transition-state theory, at kT/h over the highest in free energy of the top and the two sides, with no tunnelling, diffusion or count of equivalent paths. Where two fragments meet, a constant is per site, and is to be multiplied by both coverages. The adsorbate's atoms vibrate harmonically on a rigid slab, with imaginary modes and those under 50 cm⁻¹ raised to that, which understates the entropy of what is loosely bound.", "°C": [200, 300, 400], "forward": {"rev-vdW-DF2_zero_point_change_to_the_top_eV": -0.01, "rev-vdW-DF2_prefactor_over_the_top_at_300_°C_per_s": "3.8e+12", "log10_rate_constant_per_s": {"rev-vdW-DF2": [11.9, 12.0, 12.1], "r²SCAN+rVV10": [11.3, 11.5, 11.7], "optB88-vdW": [12.0, 12.1, 12.2], "RPBE": [12.1, 12.2, 12.3], "range": [0.8, 0.7, 0.6], "range_without_RPBE": [0.7, 0.6, 0.5]}}, "backward": {"rev-vdW-DF2_zero_point_change_to_the_top_eV": -0.02, "rev-vdW-DF2_prefactor_over_the_top_at_300_°C_per_s": "1.2e+13", "log10_rate_constant_per_s": {"rev-vdW-DF2": [5.7, 7.0, 7.9], "r²SCAN+rVV10": [5.0, 6.4, 7.4], "optB88-vdW": [6.2, 7.4, 8.3], "RPBE": [7.1, 8.2, 8.9], "range": [2.1, 1.8, 1.5], "range_without_RPBE": [1.2, 1.0, 0.9]}}}, "in_rev-vdW-DF2": {"apart": {"ZnCl*": "Zn to 3 Mo; Cl to 1 Mo", "Zn*": "Zn to 4 Mo", "Cl*": "Cl to 3 Mo"}, "along_the_path": {"before": {"eV_against_the_top_on_the_structures_mesh": -0.09, "parting_Zn1–Cl2_Å": 2.43, "bonded": "Zn to 3 Mo; Cl to 1 Mo"}, "top": {"eV_against_the_top_on_the_structures_mesh": 0.0, "parting_Zn1–Cl2_Å": 2.83, "bonded": "Zn to 4 Mo; Cl to 1 Mo"}, "after": {"eV_against_the_top_on_the_structures_mesh": -0.8, "parting_Zn1–Cl2_Å": 4.06, "bonded": "Zn to 4 Mo; Cl to 3 Mo"}}, "at_the_top": {"bonds_to_the_slab_Å": {"Zn1–Mo(s)": [2.7, 2.71, 2.78, 3.21], "Cl2–Mo(s)": [2.42]}, "bader_charge_e": -0.52, "bader_charges_e": {"Zn1": 0.08, "Cl2": -0.59}, "work_function_eV": {"clean": 4.84, "with_it": 4.81}, "d_band_centre_of_the_bonded_atoms_when_clean_eV": -0.21, "largest_move_of_a_slab_atom_Å": 0.14, "wavenumbers_cm-1": "81i 34 49 81 141 249", "structure_Å": "Zn1 0.00 0.00 2.09; Cl2 -2.24 1.66 2.54; Mo(s) -1.25 -1.11 -0.04; Mo(s) -2.08 1.48 0.14; Mo(s) 1.56 -1.09 0.06; Mo(s) 0.64 1.55 -0.04"}}, "run_times": ["a search for a fragment's poses with the learned potential PET-MAD (66 atoms): 166 s on 16 vCPUs (Intel Xeon).", "a search for a step's saddles with the learned potential PET-MAD (66 atoms): 280 s on 16 vCPUs (Intel Xeon).", "rev-vdW-DF2 search for a saddle and its ends in our DFT code, with the learned potential PET-MAD choosing the steps (66 atoms): 639 s on 16 vCPUs (Intel Xeon).", "rev-vdW-DF2 relaxation of a slab in our DFT code (64 atoms): 29 s on 16 vCPUs (AMD EPYC).", "rev-vdW-DF2 single point on a slab in our DFT code, with a search for lower electronic states, 3 runs (64 to 66 atoms): 20 to 947 s each on 16 vCPUs (AMD EPYC, Intel Xeon).", "r²SCAN+rVV10 single point on a slab in our DFT code, with a search for lower electronic states, 2 runs (64 to 66 atoms): 139 to 166 s each on 16 vCPUs (AMD EPYC).", "optB88-vdW single point on a slab in our DFT code, with a search for lower electronic states, 2 runs (64 to 66 atoms): 41 to 80 s each on 16 vCPUs (AMD EPYC, Intel Xeon).", "RPBE single point on a slab in our DFT code, with a search for lower electronic states, 2 runs (64 to 66 atoms): 41 to 45 s each on 16 vCPUs (AMD EPYC).", "searches for saddles and their ends with a learned potential, and not DFT (66 atoms): 18 s on one shared H100.", "rev-vdW-DF2 force constants of an adsorbate by finite differences in our DFT code (66 atoms): 219 s on 16 vCPUs (AMD EPYC)."]}